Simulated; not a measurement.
{"step": "Al(N(CH3)2)2(CH3O)* → Al(N(CH3)2)2* + CH3O*", "face": "D0₂₃-ZrAl₃(110)", "about": "Part of a network of reactions for the thermal atomic layer deposition of ZrAl3 on itself. The slab was cut from the crystal at rev-vdW-DF2's lattice (a = 4.007, c = 17.296 Å), and is 8.6 Å thick, with its lowest 57% of atoms held and Al outermost. In rev-vdW-DF2 it had the lowest surface energy of 26 endings of 5 low-index faces that aren't polar, each in its smallest cell, at chemical potentials midway between those of the film's equilibria with its two neighbouring solids. In rev-vdW-DF2's tests of this slab with Cl, CO and an adatom, a finer k-mesh than the energies' moved an energy of adsorption by up to 0.03 eV (1.9%), a wider cell (where the site was the same) by 0.01 eV (0.7%), and more held layers by 0.05 eV (3.6%), where the percentages are of those energies' mean size. The film is taken to be this form of the crystal, though it may grow in another, or be amorphous.", "method": "Plane-wave PAW DFT in our DFT code. rev-vdW-DF2 made the structures and vibrations, from starts that learned potentials proposed, and r²SCAN+rVV10, optB88-vdW and RPBE are single points on those structures. optB88-vdW is close kin to rev-vdW-DF2, so their agreement shows little, and RPBE has no dispersion, so it binds large fragments too weakly. A star marks what is adsorbed. Each fragment is alone in its cell on a clean face, where a film that grows is crowded and rough. Energies are electronic, with no zero-point energy unless they say so. The slab is Al66Zr18, with its lowest 48 atoms held, in a cell of 1.47 nm² by 25 Å, with a dipole correction. Its k-mesh is 2×2 shifted for structures and 3×3 shifted for energies, which are extrapolated from a Gaussian smearing of 0.2 eV. Each energy had a search for lower electronic states. rev-vdW-DF2's also tested for a magnet, and the other methods have spin only where it found one. Wavenumbers are with the slab held still, so by the reduced mass the stretch of a bond to one of its atoms is too low, by up to about half where that atom is much the lighter. Reactants and products are each at their lowest found, and apart, from runs that aren't among those timed here. Free molecules and solids were relaxed in rev-vdW-DF2 too, in cells and meshes of their own, and each method has one cutoff for them and the slab. Atoms count as bonded within 1.22 times the sum of their covalent radii plus 0.1 Å, and hollows of different stacking aren't told apart.", "search": "The learned potential PET-MAD began 18 scans and 40 guesses with the bonds half made, and refined the lowest, which it also tried at 24 other places. Another learned potential climbed from 32 copies of the lowest tops. DFT tried 2 of the lowest paths, and a lower one may exist. Moves between sites and conformers are taken to be faster than the step. One calculator jumped between all these structures, which is the likely cause of any warning on its trajectory's energy.", "known_errors": ["Against 15 barriers of small molecules on Ru, Rh, Ir and NiAl, derived from measurements (three are those of functionals that match molecular beams, one of them RPBE), the mean absolute error was 0.41 eV (46% of the mean size) in rev-vdW-DF2, 0.50 (55%) in r²SCAN+rVV10, 0.35 (39%) in optB88-vdW and 0.16 (18%) in RPBE. On average rev-vdW-DF2 put the 7 from the gas 0.56 eV (77%) too low, the 5 splittings on the surface 0.29 eV (31%) too low and the 3 recombinations 0.28 eV (22%) too high. In rev-vdW-DF2, 29 differences between them of over 0.2 eV (0.87 on average) were 58% off, and 86% had the right sign. So rev-vdW-DF2 missed our pass mark (0.2 eV and 25%, with differences under 50% off and 85% right in sign). RPBE met it. Trends between faces are barely tested. No measured case had a halogen, a precursor or a large ligand, or was on Mo or a silicide.", "In all 26 whole reactions that were checked against tabulated enthalpies (of metal halides, carbonyls and RuO₄), all four methods put the way from the gaseous precursor to the film too far uphill, by a mean 1.6 to 1.9 eV a molecule (47% to 57% of the mean size). Their spread doesn't show this error, and how it's shared among the steps is unknown.", "A random 162 steps were searched again on PET-MAD alone, about three times as hard and from another seed. In rev-vdW-DF2 its top was over 0.1 eV lower (about 14% of a typical barrier) in 24, and that much higher in 11. Only 10 of the lower ones were converged saddles that lead to the products, and those were at most 0.5 eV lower.", "As a test of the program alone, VASP made r²SCAN+rVV10 single points on the same structures for 1099 steps of smaller fragments without spin. Its barriers differed from our DFT code's by a mean 0.004 eV (0.6% of their mean size), and by at most 0.03."], "outcome": "The top is a saddle that was converged on DFT's forces, with a negative curvature along its mode. DFT relaxations from its two sides gave the structures before and after it. Those could stop at 0.05 eV/Å, so either may be a shelf and no true minimum.", "top_above_the_reactants_eV": {"rev-vdW-DF2": 0.76, "r²SCAN+rVV10": 0.86, "optB88-vdW": 0.78, "RPBE": 0.63, "range": "0.23 eV, 30% of their mean size (0.10 eV without RPBE)"}, "top_above_the_free_molecule_eV": {"rev-vdW-DF2": -2.68, "r²SCAN+rVV10": -2.8, "optB88-vdW": -2.68, "RPBE": -1.14, "range": "1.66 eV, 71% of their mean size (0.12 eV without RPBE)", "signs": "agree"}, "reaction_energy_eV": {"rev-vdW-DF2": 0.12, "r²SCAN+rVV10": 0.16, "optB88-vdW": 0.18, "RPBE": -0.09, "range": "0.27 eV, 196% of their mean size (0.06 eV without RPBE)", "signs": "differ, but only by RPBE's"}, "rates": {"about": "By transition-state theory, at kT/h over the highest in free energy of the top and the two sides, with no tunnelling, diffusion or count of equivalent paths. Where two fragments meet, a constant is per site, and is to be multiplied by both coverages. The adsorbate's atoms vibrate harmonically on a rigid slab, with imaginary modes and those under 50 cm⁻¹ raised to that, which understates the entropy of what is loosely bound.", "°C": [200, 300, 400], "forward": {"rev-vdW-DF2_zero_point_change_to_the_top_eV": -0.05, "rev-vdW-DF2_prefactor_over_the_top_at_300_°C_per_s": "3.6e+13", "log10_rate_constant_per_s": {"rev-vdW-DF2": [5.9, 7.3, 8.3], "r²SCAN+rVV10": [4.8, 6.4, 7.5], "optB88-vdW": [5.7, 7.1, 8.1], "RPBE": [7.3, 8.5, 9.3], "range": [2.5, 2.1, 1.8], "range_without_RPBE": [1.1, 0.9, 0.8]}}, "backward": {"rev-vdW-DF2_zero_point_change_to_the_top_eV": -0.01, "rev-vdW-DF2_prefactor_over_the_top_at_300_°C_per_s": "3.1e+12", "log10_rate_constant_per_s": {"rev-vdW-DF2": [5.8, 7.0, 7.8], "r²SCAN+rVV10": [5.1, 6.4, 7.3], "optB88-vdW": [6.2, 7.3, 8.1], "RPBE": [4.9, 6.3, 7.2], "range": [1.3, 1.0, 0.9], "range_without_RPBE": [1.1, 0.9, 0.8]}}, "from_the_gas": {"about": "Of an ideal gas that is trapped at every collision, and then either leaves or takes this step, on 15 sites a nm².", "collisions_per_site_and_s_at_10_Pa": [6700.0, 6100.0, 5600.0], "log10_chance_per_collision": {"rev-vdW-DF2": [0.0, 0.0, 0.0], "r²SCAN+rVV10": [0.0, 0.0, 0.0], "optB88-vdW": [0.0, 0.0, 0.0], "RPBE": [0.0, 0.0, -0.1], "range": [0.0, 0.0, 0.1], "range_without_RPBE": [0.0, 0.0, 0.0]}}}, "in_rev-vdW-DF2": {"apart": {"Al(N(CH3)2)2(CH3O)*": "Al to 3 Al and 1 Zr; N to 1 Al (×2); O to 1 Al", "Al(N(CH3)2)2*": "Al to 4 Al and 1 Zr; N to 1 Al (×2)", "CH3O*": "O to 2 Al"}, "along_the_path": {"before": {"eV_against_the_top_on_the_structures_mesh": -0.67, "parting_Al1–O24_Å": 1.86, "bonded": "Al to 3 Al and 1 Zr; N to 1 Al (×2); O to 1 Al"}, "top": {"eV_against_the_top_on_the_structures_mesh": 0.0, "parting_Al1–O24_Å": 2.87, "bonded": "Al to 4 Al and 1 Zr; N to 1 Al (×2); O to 1 Al"}, "after": {"eV_against_the_top_on_the_structures_mesh": -0.53, "parting_Al1–O24_Å": 3.86, "bonded": "Al to 4 Al and 1 Zr; N to 1 Al (×2); O to 2 Al"}}, "at_the_top": {"bonds_to_the_slab_Å": {"Al1–Zr(s)": [2.69], "Al1–Al(s)": [2.8, 2.81, 2.81, 3.04], "N6–Al(s)": [2.15], "N15–Al(s)": [2.13], "O24–Al(s)": [1.81]}, "own_bonds_Å": {"Al1–N6": 1.96, "C2–N6": 1.48, "N6–C7": 1.48, "Al1–N15": 1.95, "C11–N15": 1.48, "N15–C16": 1.48, "C20–O24": 1.43}, "bader_charge_e": -1.56, "bader_charges_e": {"Al1": 1.11, "C2": 0.28, "N6": -1.48, "C7": 0.3, "C11": 0.29, "N15": -1.49, "C16": 0.29, "C20": 0.49, "O24": -1.36}, "work_function_eV": {"clean": 4.21, "with_it": 3.32}, "d_band_centre_of_the_bonded_atoms_when_clean_eV": 1.24, "largest_move_of_a_slab_atom_Å": 0.23, "wavenumbers_cm-1": "141i 62 83 93 105 113 115 131 148 168 182 188 194 212 235 240 247 252 270 282 336 362 396 411 430 498 538 881 887 1010 1017 1019 1073 1075 1091 1094 1133 1134 1135 1139 1201 1206 1381 1385 1407 1412 1413 1416 1421 1430 1431 1436 1439 1440 1446 1452 1455 2878 2880 2887 2894 2896 2927 2935 2941 2943 2951 2957 2958 2970 3022 3062", "structure_Å": "Al1 0.00 0.00 1.16; C2 1.45 2.05 2.57; H3 1.54 3.13 2.78; H4 2.20 1.78 1.82; H5 1.67 1.50 3.51; N6 0.09 1.72 2.09; C7 -0.88 2.12 3.12; H8 -1.91 2.00 2.75; H9 -0.76 1.53 4.05; H10 -0.74 3.19 3.38; C11 -0.82 -2.43 2.62; H12 -0.62 -3.51 2.72; H13 -0.95 -2.01 3.63; H14 -1.76 -2.28 2.06; N15 0.30 -1.77 1.91; C16 1.54 -1.95 2.70; H17 1.43 -1.53 3.72; H18 1.78 -3.03 2.80; H19 2.40 -1.46 2.21; C20 -3.76 0.34 2.62; H21 -4.10 1.38 2.44; H22 -3.31 0.29 3.62; H23 -4.66 -0.31 2.61; O24 -2.82 -0.09 1.64; Zr(s) -0.01 0.17 -1.53; Al(s) -0.41 2.59 0.19; Al(s) -2.48 0.66 0.02; Al(s) 2.60 -0.35 -0.37; Al(s) 0.55 -2.46 -0.09"}}, "notes": ["No barrier was sought between the gas and its adsorbed state."], "run_times": ["a search for a fragment's poses with the learned potential PET-MAD (108 atoms): 1,191 s on 16 vCPUs (Intel Xeon).", "a search for a step's saddles with the learned potential PET-MAD (108 atoms): 1,239 s on 16 vCPUs (Intel Xeon).", "rev-vdW-DF2 search for a saddle and its ends in our DFT code, with the learned potential PET-MAD choosing the steps (108 atoms): 1,181 s on 16 vCPUs (Intel Xeon).", "rev-vdW-DF2 relaxation of a slab in our DFT code (84 atoms): 34 s on 16 vCPUs (Intel Xeon).", "rev-vdW-DF2 single point on a slab in our DFT code, with a search for lower electronic states, 3 runs (84 to 108 atoms): 63 to 377 s each on 16 vCPUs (AMD EPYC, Intel Xeon).", "r²SCAN+rVV10 single point on a slab in our DFT code, with a search for lower electronic states, 2 runs (84 to 108 atoms): 99 to 166 s each on 16 vCPUs (AMD EPYC).", "optB88-vdW single point on a slab in our DFT code, with a search for lower electronic states, 2 runs (84 to 108 atoms): 56 to 80 s each on 16 vCPUs (AMD EPYC, Intel Xeon).", "RPBE single point on a slab in our DFT code, with a search for lower electronic states, 2 runs (84 to 108 atoms): 31 to 85 s each on 16 vCPUs (AMD EPYC, Intel Xeon).", "searches for saddles and their ends with a learned potential, and not DFT (108 atoms): 37 s on one shared H100.", "rev-vdW-DF2 force constants of an adsorbate by finite differences in our DFT code, 4 runs (108 atoms): 452 to 1,299 s each on 16 vCPUs (AMD EPYC, Intel Xeon)."]}